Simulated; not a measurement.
{"formula": "NaAgC5O5·2H2O", "space_group": "Pbcm", "property": "orbital make-up of the electronic states", "method": {"name": "r²SCAN+rVV10, with Löwdin's projections of the states", "program": "our DFT code", "known_error": "In our tests on 61 crystals, our DFT code and VASP agreed within 0.05 eV on a centre and 1 point on a share nine times in ten, but another choice of orbitals often changes a share by 10 to 60% of itself, and typically moves a centre by 0.1 eV, or by 0.3 for an early metal's d and 0.7 for a metal's p."}, "notes": ["Our DFT code projects the states on free atoms' orbitals, made orthogonal by Löwdin's method, and our own script averages over energy, so counts and shares are approximate.", "A shell's centre is the mean energy of the middle 80% of its filled states, over all its element's atoms, and its marks are the means around their 10% and 90% points. Its count includes its share of the bonds, so a formally empty shell has one too.", "Energies are from the valence-band top, and states are counted down to −12 eV. A shell may have gaps between its marks, so its centre is a mean and needn't be a level. Weight in a distant band can pull a mark far out, and the centre too.", "The shares of the highest filled and the lowest empty state are means over any states that are degenerate with them. Those within 0.3 eV can differ, since a flatter band nearby can outweigh that state.", "The rest of the states lies in shells that aren't named, such as most elements' outer s, or in no orbital, as between the atoms. Most metals' empty p shells aren't projected on, so their neighbours' counts and shares take in part of that weight.", "The remaining notes are on the crystal's structure and ground state.", "r²SCAN+rVV10 puts Cu's and Ag's filled d levels too high, so such a compound's gap is typically 0.8 to 1.5 eV too narrow, and can close."], "caution": "Some of these results are doubtful; see the notes after them.", "structure": {"cell": {"a": 8.726, "b": 5.948, "c": 14.457}, "sites": [["Na", "4c", 0.0826, 0.25, 0], ["Ag", "4c", 0.5265, 0.25, 0], ["H", "8e", 0.0263, 0.5526, 0.1521], ["H", "8e", 0.1927, 0.6002, 0.1198], ["C", "4d", 0.2292, 0.0792, 0.25], ["C", "8e", 0.3288, 0.0969, 0.1683], ["C", "8e", 0.4879, 0.1135, 0.1998], ["O", "4d", 0.0887, 0.0512, 0.25], ["O", "8e", 0.0914, 0.5623, 0.097], ["O", "8e", 0.2897, 0.0954, 0.0858], ["O", "8e", 0.4001, 0.6257, 0.1458]], "relaxed_in": "r²SCAN+rVV10", "starting_structure": "a measured one from the Crystallography Open Database"}, "values": {"filled_shells": {"Ag 4d": {"electrons_per_atom": 9.9, "centre_eV": -1.81, "lower_mark_eV": -3.3, "upper_mark_eV": -0.8}, "H 1s": {"electrons_per_atom": 0.4, "centre_eV": -7.53, "lower_mark_eV": -8.7, "upper_mark_eV": -4.7}, "C 2p": {"electrons_per_atom": 2.2, "centre_eV": -6.51, "lower_mark_eV": -10.7, "upper_mark_eV": -1.5}, "O 2p": {"electrons_per_atom": 4.8, "centre_eV": -4.27, "lower_mark_eV": -7.9, "upper_mark_eV": -1.1}}, "shares_within_0.3_eV_of_the_valence_band_top_percent": {"O 2p": 57, "Ag 4d": 23, "C 2p": 16, "the rest": 5}, "shares_within_0.3_eV_of_the_conduction_band_bottom_percent": {"C 2p": 53, "O 2p": 44, "Ag 4d": 1, "the rest": 2}, "shares_of_the_highest_filled_state_percent": {"O 2p": 52, "Ag 4d": 32, "C 2p": 10, "the rest": 6}, "shares_of_the_lowest_empty_state_percent": {"C 2p": 53, "O 2p": 44, "Ag 4d": 1, "the rest": 2}}, "ground_state": {"method": "r²SCAN+rVV10", "program": "our DFT code", "energy_above_hull_meV_per_atom": 208, "magnetic_order": "none"}, "notes_on_the_results": {"notes": ["What a shell has below the lowest energy that is counted, as in the 2s bands of N, O and F, is left out, so its count can be short. That limit may run through a band here, so the marks and centres of C 2p may depend on it.", "The remaining notes are on the crystal's structure and ground state.", "Its volume ends 6% smaller than in the measured structure from which it began."]}, "run_times": {"this_property": ["Our DFT code, r²SCAN+rVV10 single point with density of states (72 atoms, 45 k-points, 280-point k-mesh for the density of states): 4.3 min on 16 vCPUs (AMD EPYC)."]}}